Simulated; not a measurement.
{"formula": "SrNi2(PO4)2·2H2O", "space_group": "C2/m", "property": "electric field gradients and quadrupole couplings", "method": {"name": "r²SCAN+U (U = 2.4 eV on Ni)", "program": "our DFT code", "known_error": "In our tests on 74 crystals, none a known magnet or with a U, 83 quadrupole couplings lay typically 10% from the measured ones, but small ones can be far off, and in four salts with nearly degenerate d orbitals Fe's Mössbauer splittings were mostly 1.6 to 3 times too large."}, "notes": ["The gradients are for atoms at rest. Vzz is the tensor's principal value of largest size. A coupling is the size of eQVzz/h, for the isotope's tabulated quadrupole moment Q (Stone, IAEA, INDC(NDS)-0833, 2021). A site's number counts its element's sites in the structure's order.", "The gradient at Ni is less sure than the known error says. In our repeats of gradients over 0.3 × 10²¹ V/m² that passed our other checks, our DFT code's and VASP's sizes differed by over a quarter at 17 of 48 sites of Ni and 12 of 44 of Ir, against 4% of all others.", "The gradients are those of the magnetic state, whose order, uneven filling of the orbitals or slight distortion can give a site a gradient or an asymmetry that the structure's symmetry forbids. Where it makes a site's atoms differ, the largest is given. An NQR line leaves out the hyperfine field of that order, which would split it.", "Our tests had no ²H. Where water or a CH₃, NH₃ or NH₄ group turns, a measured coupling is an average, and can be far smaller.", "The remaining notes are on the crystal's structure and ground state.", "In our tests on oxides of divalent Mn or Ni, the gap in r²SCAN with a U was mostly too narrow, by up to 1.8 eV.", "r²SCAN+U can choose the wrong magnetic order, or give one to a crystal that really has none."], "caution": "Some of these results are doubtful; see the notes after them.", "values": {"sites": {"Sr": {"Vzz_1e21_V_per_m2": -3.61, "asymmetry": 0.81, "isotope": "87Sr", "quadrupole_coupling_size_MHz": 26.6, "highest_NQR_line_MHz": 4.19}, "Ni": {"Vzz_1e21_V_per_m2": -1.19, "asymmetry": 0.61, "isotope": "61Ni", "quadrupole_coupling_size_MHz": 4.68, "highest_NQR_line_MHz": 2.48}, "H1": {"Vzz_1e21_V_per_m2": 3.99, "asymmetry": 0.15, "isotope": "2H", "quadrupole_coupling_size_MHz": 0.276, "highest_NQR_line_MHz": 0.217}, "H2": {"Vzz_1e21_V_per_m2": 1.79, "asymmetry": 0.18, "isotope": "2H", "quadrupole_coupling_size_MHz": 0.124, "highest_NQR_line_MHz": 0.099}, "P": {"Vzz_1e21_V_per_m2": 1.44, "asymmetry": 0.7}, "O1": {"Vzz_1e21_V_per_m2": -10.8, "asymmetry": 0.77, "Vzz_axis": "along b", "isotope": "17O", "quadrupole_coupling_size_MHz": 6.7, "highest_NQR_line_MHz": 1.84}, "O2": {"Vzz_1e21_V_per_m2": 9.28, "asymmetry": 0.18, "Vzz_axis": "towards a neighbouring P", "isotope": "17O", "quadrupole_coupling_size_MHz": 5.74, "highest_NQR_line_MHz": 1.71}, "O3": {"Vzz_1e21_V_per_m2": 9.56, "asymmetry": 0.45, "Vzz_axis": "towards a neighbouring P", "isotope": "17O", "quadrupole_coupling_size_MHz": 5.92, "highest_NQR_line_MHz": 1.71}, "O4": {"Vzz_1e21_V_per_m2": 9.38, "asymmetry": 0.31, "Vzz_axis": "towards a neighbouring P", "isotope": "17O", "quadrupole_coupling_size_MHz": 5.81, "highest_NQR_line_MHz": 1.71}}}, "structure": {"cell": {"a": 8.923, "b": 6.009, "c": 7.401, "beta": 114.22}, "sites": [["Sr", "2a", 0, 0, 0], ["Ni", "4f", 0.25, 0.25, 0.5], ["H", "4i", 0.0753, 0, 0.6351], ["H", "4i", 0.2544, 0, 0.7907], ["P", "4i", 0.4127, 0, 0.2227], ["O", "4i", 0.1852, 0, 0.6393], ["O", "4i", 0.2969, 0, 0.0036], ["O", "4i", 0.2978, 0, 0.3367], ["O", "8j", 0.0203, 0.2879, 0.2747]], "relaxed_in": "r²SCAN+U (U = 2.4 eV on Ni)", "starting_structure": "a measured one from the Crystallography Open Database"}, "ground_state": {"method": "r²SCAN+U", "program": "our DFT code", "energy_above_hull_meV_per_atom": 0, "magnetic_order": "antiferromagnetic"}, "notes_on_the_results": {"notes": ["By Löwdin's projections, O1's p orbital along the axis of Vzz holds 1.88 electrons, and the two across it 1.60 each on average; O3's p orbital along the axis of Vzz holds 1.57 electrons, and the two across it 1.80 each on average; O4's p orbital along the axis of Vzz holds 1.57 electrons, and the two across it 1.79 each on average. These counts move charge from anions to cations, so they compare only between sites with like neighbours, and to about 0.03 electron. In our tests such counts followed large changes of a gradient, but not always those of about 10%.", "Where the asymmetry is near 1, Vzz's sign and axis say little."]}, "run_times": {"this_property": ["Our DFT code, r²SCAN+U single point with electric field gradients (38 atoms, 120 k-points, spin-polarised): 56 s on 16 vCPUs (AMD EPYC).", "Our DFT code, r²SCAN+U single point (38 atoms, 120 k-points, spin-polarised): 70 s on 16 vCPUs (AMD EPYC).", "Together these used 34 vCPU-minutes."]}}